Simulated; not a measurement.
{"series": "on amorphous SiO₂ with 4.1 OH per nm²: first MCl₃ binds at O–H and loses Cl as HCl; and in this step the grafted group loses Cl as HCl to another O–H", "what_changes": "the central atom M", "about": "These values are gathered from the members' own records, and the series may have further members that aren't given here. A pair of members is compared in the methods that have both. The methods disagree on it if two put it in opposite orders, each by more than any stated margin, and it's otherwise too close to tell if one is within that margin. Signs are counted likewise. A percentage is null where the mean size is within the margin. Agreement between methods doesn't show that they're right.", "quantities": [{"quantity": "the barrier from the lowest earlier minimum on the surface to the saddle, in eV", "methods_and_checks": [{"for": ["As", "Ga"], "about": "Plane-wave PAW DFT on slabs in VASP 6.6.1, with no zero-point terms. A learned potential proposed the structures, r²SCAN+rVV10 converged them, and any other method is a single point on those. This sort of step missed our check against measurements. Against 4 measured apparent activation energies, of silanes with silica's OH and of water with Al–CH₃, with zero-point terms added, r²SCAN+rVV10 was off by 0.27 eV on average (31% of their mean size), and too low in 2. On the same structures the error was 0.26 eV (30%) in HSE06-D3(BJ), 0.28 eV (33%) in rev-vdW-DF2, 0.48 eV (56%) in RPBE. Of 5 differences over 0.3 eV between those cases, r²SCAN+rVV10 had the right sign in 3, and was off by 0.45 eV (55%) on average. One reference was measured in supercritical CO₂, and one is our slope through two measured rates. No barrier of a metal precursor, or on a nitride, was checked. As a rough test of energies, one molecule's ligand exchanges in r²SCAN+rVV10 released this share of a whole cycle's measured heat, which includes the film's condensation: 72% for Al₂O₃. These checks, and any counts of repeated searches, are from calculations in our DFT code, another code. On our DFT code's structures for 81 cases, VASP's barriers and energies differed from that code's by a mean 0.016 eV in r²SCAN+rVV10 (1.4% of their mean size), by 0.009 eV or less in HSE06-D3(BJ) and RPBE (under 1%), and by 0.031 eV in rev-vdW-DF2 (3%). In the 38 quickest of 64 cases that were repeated whole, r²SCAN+rVV10's values differed by a median 0.013 eV (1%). But three of those searches ended with another path or site, and had values up to fourfold, or 1.5 eV, apart. RPBE has no dispersion term, so can put a state that dispersion binds, as it does a large adsorbed molecule, far too high. The methods' agreement is therefore also counted without it. A value “on a cluster” is a hybrid's on the slab, corrected to the named method on a cluster that is cut from it, and so isn't independent of that hybrid's."}, {"for": ["In"], "about": "Plane-wave PAW DFT on slabs in VASP 6.6.1, with no zero-point terms. A learned potential proposed the structures, r²SCAN+rVV10 converged them, and any other method is a single point on those. This sort of step missed our check against measurements. Against 4 measured apparent activation energies, of silanes with silica's OH and of water with Al–CH₃, with zero-point terms added, r²SCAN+rVV10 was off by 0.27 eV on average (31% of their mean size), and too low in 2. On the same structures the error was 0.26 eV (30%) in HSE06-D3(BJ), 0.28 eV (33%) in rev-vdW-DF2, 0.48 eV (56%) in RPBE. Of 5 differences over 0.3 eV between those cases, r²SCAN+rVV10 had the right sign in 3, and was off by 0.45 eV (55%) on average. One reference was measured in supercritical CO₂, and one is our slope through two measured rates. No barrier of a metal precursor, or on a nitride, was checked. As a rough test of energies, one molecule's ligand exchanges in r²SCAN+rVV10 released this share of a whole cycle's measured heat, which includes the film's condensation: 72% for Al₂O₃. These checks, and any counts of repeated searches, are from calculations in our DFT code, another code. On our DFT code's structures for 81 cases, VASP's barriers and energies differed from that code's by a mean 0.016 eV in r²SCAN+rVV10 (1.4% of their mean size), by 0.009 eV or less in HSE06-D3(BJ) and RPBE (under 1%), and by 0.031 eV in rev-vdW-DF2 (3%). In the 38 quickest of 64 cases that were repeated whole, r²SCAN+rVV10's values differed by a median 0.013 eV (1%). But three of those searches ended with another path or site, and had values up to fourfold, or 1.5 eV, apart. RPBE has no dispersion term, so can put a state that dispersion binds, as it does a large adsorbed molecule, far too high. The methods' agreement is therefore also counted without it."}], "members": [{"member": "As", "note": "Its first exchange was kept to paired silanols, and so may be at another site than that exchange's own record has. It lies at whichever site of one amorphous patch its own search chose, so a difference from another member can be that of their sites.", "r²SCAN+rVV10": 1.31, "CCSD(T) on a cluster": 1.55, "HSE06-D3(BJ)": 1.45, "rev-vdW-DF2": 1.27, "RPBE": 1.4, "ωB97M-V on a cluster": 1.51}, {"member": "Ga", "note": "Its own record lists a doubt. Its first exchange was kept to paired silanols, and so may be at another site than that exchange's own record has. It lies at whichever site of one amorphous patch its own search chose, so a difference from another member can be that of their sites.", "r²SCAN+rVV10": 1.44, "HSE06-D3(BJ)": 1.46, "rev-vdW-DF2": 1.35, "RPBE": 1.32, "ωB97M-V on a cluster": 1.45}, {"member": "In", "note": "Its own record lists a doubt. Its step draws two distant sites together, and its energies may be far lower at a closer pair. Its first exchange was kept to paired silanols, and so may be at another site than that exchange's own record has. It lies at whichever site of one amorphous patch its own search chose, so a difference from another member can be that of their sites. Its saddle is very loose, or another motion's.", "r²SCAN+rVV10": 1.43, "HSE06-D3(BJ)": 1.53, "rev-vdW-DF2": 1.39, "RPBE": 1.51}], "agreement": {"margin": 0.03, "all methods but CCSD(T) on a cluster and RPBE and ωB97M-V on a cluster": {"on_each_member's_sign": {"agree": 3, "disagree": 0}, "on_each_pair's_order": {"agree": 1, "disagree": 0, "too_close_to_tell": 2}}, "all methods": {"on_each_member's_sign": {"agree": 3, "disagree": 0}, "on_each_pair's_order": {"agree": 1, "disagree": 1, "too_close_to_tell": 1}}, "HSE06-D3(BJ) against r²SCAN+rVV10": {"on_each_member's_sign": {"agree": 3, "disagree": 0}, "on_each_pair's_order": {"agree": 1, "disagree": 0, "too_close_to_tell": 2}, "mean_difference": 0.0867, "mean_absolute_difference_as_percent_of_the_mean_size": 6.2, "mean_absolute_difference_in_changes_between_members_as_percent_of_their_mean_size": 92.3}, "rev-vdW-DF2 against r²SCAN+rVV10": {"on_each_member's_sign": {"agree": 3, "disagree": 0}, "on_each_pair's_order": {"agree": 2, "disagree": 0, "too_close_to_tell": 1}, "mean_difference": -0.0567, "mean_absolute_difference_as_percent_of_the_mean_size": 4.1, "mean_absolute_difference_in_changes_between_members_as_percent_of_their_mean_size": 38.5}, "RPBE against r²SCAN+rVV10": {"on_each_member's_sign": {"agree": 3, "disagree": 0}, "on_each_pair's_order": {"agree": 1, "disagree": 1, "too_close_to_tell": 1}, "mean_difference": 0.0167, "mean_absolute_difference_as_percent_of_the_mean_size": 6.9, "mean_absolute_difference_in_changes_between_members_as_percent_of_their_mean_size": 161.5}, "ωB97M-V on a cluster against r²SCAN+rVV10": {"on_each_member's_sign": {"agree": 2, "disagree": 0}, "on_each_pair's_order": {"agree": 0, "disagree": 1}, "mean_difference": 0.105, "mean_absolute_difference_as_percent_of_the_mean_size": 7.6, "mean_absolute_difference_in_changes_between_members_as_percent_of_their_mean_size": 146.2}}}, {"quantity": "the largest rise on the whole way from the reactants to the products, any desorption included, in eV", "methods_and_checks": [{"for": ["As", "Ga"], "about": "Plane-wave PAW DFT on slabs in VASP 6.6.1, with no zero-point terms. A learned potential proposed the structures, r²SCAN+rVV10 converged them, and any other method is a single point on those. This sort of step missed our check against measurements. Against 4 measured apparent activation energies, of silanes with silica's OH and of water with Al–CH₃, with zero-point terms added, r²SCAN+rVV10 was off by 0.27 eV on average (31% of their mean size), and too low in 2. On the same structures the error was 0.26 eV (30%) in HSE06-D3(BJ), 0.28 eV (33%) in rev-vdW-DF2, 0.48 eV (56%) in RPBE. Of 5 differences over 0.3 eV between those cases, r²SCAN+rVV10 had the right sign in 3, and was off by 0.45 eV (55%) on average. One reference was measured in supercritical CO₂, and one is our slope through two measured rates. No barrier of a metal precursor, or on a nitride, was checked. As a rough test of energies, one molecule's ligand exchanges in r²SCAN+rVV10 released this share of a whole cycle's measured heat, which includes the film's condensation: 72% for Al₂O₃. These checks, and any counts of repeated searches, are from calculations in our DFT code, another code. On our DFT code's structures for 81 cases, VASP's barriers and energies differed from that code's by a mean 0.016 eV in r²SCAN+rVV10 (1.4% of their mean size), by 0.009 eV or less in HSE06-D3(BJ) and RPBE (under 1%), and by 0.031 eV in rev-vdW-DF2 (3%). In the 38 quickest of 64 cases that were repeated whole, r²SCAN+rVV10's values differed by a median 0.013 eV (1%). But three of those searches ended with another path or site, and had values up to fourfold, or 1.5 eV, apart. RPBE has no dispersion term, so can put a state that dispersion binds, as it does a large adsorbed molecule, far too high. The methods' agreement is therefore also counted without it. A value “on a cluster” is a hybrid's on the slab, corrected to the named method on a cluster that is cut from it, and so isn't independent of that hybrid's."}, {"for": ["In"], "about": "Plane-wave PAW DFT on slabs in VASP 6.6.1, with no zero-point terms. A learned potential proposed the structures, r²SCAN+rVV10 converged them, and any other method is a single point on those. This sort of step missed our check against measurements. Against 4 measured apparent activation energies, of silanes with silica's OH and of water with Al–CH₃, with zero-point terms added, r²SCAN+rVV10 was off by 0.27 eV on average (31% of their mean size), and too low in 2. On the same structures the error was 0.26 eV (30%) in HSE06-D3(BJ), 0.28 eV (33%) in rev-vdW-DF2, 0.48 eV (56%) in RPBE. Of 5 differences over 0.3 eV between those cases, r²SCAN+rVV10 had the right sign in 3, and was off by 0.45 eV (55%) on average. One reference was measured in supercritical CO₂, and one is our slope through two measured rates. No barrier of a metal precursor, or on a nitride, was checked. As a rough test of energies, one molecule's ligand exchanges in r²SCAN+rVV10 released this share of a whole cycle's measured heat, which includes the film's condensation: 72% for Al₂O₃. These checks, and any counts of repeated searches, are from calculations in our DFT code, another code. On our DFT code's structures for 81 cases, VASP's barriers and energies differed from that code's by a mean 0.016 eV in r²SCAN+rVV10 (1.4% of their mean size), by 0.009 eV or less in HSE06-D3(BJ) and RPBE (under 1%), and by 0.031 eV in rev-vdW-DF2 (3%). In the 38 quickest of 64 cases that were repeated whole, r²SCAN+rVV10's values differed by a median 0.013 eV (1%). But three of those searches ended with another path or site, and had values up to fourfold, or 1.5 eV, apart. RPBE has no dispersion term, so can put a state that dispersion binds, as it does a large adsorbed molecule, far too high. The methods' agreement is therefore also counted without it."}], "members": [{"member": "As", "note": "Its first exchange was kept to paired silanols, and so may be at another site than that exchange's own record has. It lies at whichever site of one amorphous patch its own search chose, so a difference from another member can be that of their sites.", "r²SCAN+rVV10": 1.31, "CCSD(T) on a cluster": 1.55, "HSE06-D3(BJ)": 1.45, "rev-vdW-DF2": 1.27, "RPBE": 1.4, "ωB97M-V on a cluster": 1.51}, {"member": "Ga", "note": "Its own record lists a doubt. Its first exchange was kept to paired silanols, and so may be at another site than that exchange's own record has. It lies at whichever site of one amorphous patch its own search chose, so a difference from another member can be that of their sites.", "r²SCAN+rVV10": 1.92, "HSE06-D3(BJ)": 1.85, "rev-vdW-DF2": 1.73, "RPBE": 1.32, "ωB97M-V on a cluster": 1.81}, {"member": "In", "note": "Its own record lists a doubt. Its step draws two distant sites together, and its energies may be far lower at a closer pair. Its first exchange was kept to paired silanols, and so may be at another site than that exchange's own record has. It lies at whichever site of one amorphous patch its own search chose, so a difference from another member can be that of their sites.", "r²SCAN+rVV10": 1.61, "HSE06-D3(BJ)": 1.7, "rev-vdW-DF2": 1.57, "RPBE": 1.51}], "agreement": {"margin": 0.03, "all methods but CCSD(T) on a cluster and RPBE and ωB97M-V on a cluster": {"on_each_member's_sign": {"agree": 3, "disagree": 0}, "on_each_pair's_order": {"agree": 3, "disagree": 0}}, "all methods": {"on_each_member's_sign": {"agree": 3, "disagree": 0}, "on_each_pair's_order": {"agree": 1, "disagree": 2}}, "HSE06-D3(BJ) against r²SCAN+rVV10": {"on_each_member's_sign": {"agree": 3, "disagree": 0}, "on_each_pair's_order": {"agree": 3, "disagree": 0}, "mean_difference": 0.0533, "mean_absolute_difference_as_percent_of_the_mean_size": 6.2, "mean_absolute_difference_in_changes_between_members_as_percent_of_their_mean_size": 34.4}, "rev-vdW-DF2 against r²SCAN+rVV10": {"on_each_member's_sign": {"agree": 3, "disagree": 0}, "on_each_pair's_order": {"agree": 3, "disagree": 0}, "mean_difference": -0.09, "mean_absolute_difference_as_percent_of_the_mean_size": 5.6, "mean_absolute_difference_in_changes_between_members_as_percent_of_their_mean_size": 24.6}, "RPBE against r²SCAN+rVV10": {"on_each_member's_sign": {"agree": 3, "disagree": 0}, "on_each_pair's_order": {"agree": 1, "disagree": 2}, "mean_difference": -0.203, "mean_absolute_difference_as_percent_of_the_mean_size": 16.3, "mean_absolute_difference_in_changes_between_members_as_percent_of_their_mean_size": 113.1}, "ωB97M-V on a cluster against r²SCAN+rVV10": {"on_each_member's_sign": {"agree": 2, "disagree": 0}, "on_each_pair's_order": {"agree": 1, "disagree": 0}, "mean_difference": 0.045, "mean_absolute_difference_as_percent_of_the_mean_size": 9.6, "mean_absolute_difference_in_changes_between_members_as_percent_of_their_mean_size": 50.8}}}, {"quantity": "the reaction energy, in eV", "methods_and_checks": [{"for": ["As", "Ga"], "about": "Plane-wave PAW DFT on slabs in VASP 6.6.1, with no zero-point terms. A learned potential proposed the structures, r²SCAN+rVV10 converged them, and any other method is a single point on those. This sort of step missed our check against measurements. Against 4 measured apparent activation energies, of silanes with silica's OH and of water with Al–CH₃, with zero-point terms added, r²SCAN+rVV10 was off by 0.27 eV on average (31% of their mean size), and too low in 2. On the same structures the error was 0.26 eV (30%) in HSE06-D3(BJ), 0.28 eV (33%) in rev-vdW-DF2, 0.48 eV (56%) in RPBE. Of 5 differences over 0.3 eV between those cases, r²SCAN+rVV10 had the right sign in 3, and was off by 0.45 eV (55%) on average. One reference was measured in supercritical CO₂, and one is our slope through two measured rates. No barrier of a metal precursor, or on a nitride, was checked. As a rough test of energies, one molecule's ligand exchanges in r²SCAN+rVV10 released this share of a whole cycle's measured heat, which includes the film's condensation: 72% for Al₂O₃. These checks, and any counts of repeated searches, are from calculations in our DFT code, another code. On our DFT code's structures for 81 cases, VASP's barriers and energies differed from that code's by a mean 0.016 eV in r²SCAN+rVV10 (1.4% of their mean size), by 0.009 eV or less in HSE06-D3(BJ) and RPBE (under 1%), and by 0.031 eV in rev-vdW-DF2 (3%). In the 38 quickest of 64 cases that were repeated whole, r²SCAN+rVV10's values differed by a median 0.013 eV (1%). But three of those searches ended with another path or site, and had values up to fourfold, or 1.5 eV, apart. RPBE has no dispersion term, so can put a state that dispersion binds, as it does a large adsorbed molecule, far too high. The methods' agreement is therefore also counted without it. A value “on a cluster” is a hybrid's on the slab, corrected to the named method on a cluster that is cut from it, and so isn't independent of that hybrid's."}, {"for": ["In"], "about": "Plane-wave PAW DFT on slabs in VASP 6.6.1, with no zero-point terms. A learned potential proposed the structures, r²SCAN+rVV10 converged them, and any other method is a single point on those. This sort of step missed our check against measurements. Against 4 measured apparent activation energies, of silanes with silica's OH and of water with Al–CH₃, with zero-point terms added, r²SCAN+rVV10 was off by 0.27 eV on average (31% of their mean size), and too low in 2. On the same structures the error was 0.26 eV (30%) in HSE06-D3(BJ), 0.28 eV (33%) in rev-vdW-DF2, 0.48 eV (56%) in RPBE. Of 5 differences over 0.3 eV between those cases, r²SCAN+rVV10 had the right sign in 3, and was off by 0.45 eV (55%) on average. One reference was measured in supercritical CO₂, and one is our slope through two measured rates. No barrier of a metal precursor, or on a nitride, was checked. As a rough test of energies, one molecule's ligand exchanges in r²SCAN+rVV10 released this share of a whole cycle's measured heat, which includes the film's condensation: 72% for Al₂O₃. These checks, and any counts of repeated searches, are from calculations in our DFT code, another code. On our DFT code's structures for 81 cases, VASP's barriers and energies differed from that code's by a mean 0.016 eV in r²SCAN+rVV10 (1.4% of their mean size), by 0.009 eV or less in HSE06-D3(BJ) and RPBE (under 1%), and by 0.031 eV in rev-vdW-DF2 (3%). In the 38 quickest of 64 cases that were repeated whole, r²SCAN+rVV10's values differed by a median 0.013 eV (1%). But three of those searches ended with another path or site, and had values up to fourfold, or 1.5 eV, apart. RPBE has no dispersion term, so can put a state that dispersion binds, as it does a large adsorbed molecule, far too high. The methods' agreement is therefore also counted without it."}], "members": [{"member": "As", "note": "In RPBE another of its products lies lower. Its first exchange was kept to paired silanols, and so may be at another site than that exchange's own record has. It lies at whichever site of one amorphous patch its own search chose, so a difference from another member can be that of their sites.", "r²SCAN+rVV10": 0.72, "HSE06-D3(BJ)": 0.79, "rev-vdW-DF2": 0.73, "RPBE": 0.65}, {"member": "Ga", "note": "Its own record lists a doubt. In RPBE another of its products lies lower. Its first exchange was kept to paired silanols, and so may be at another site than that exchange's own record has. It lies at whichever site of one amorphous patch its own search chose, so a difference from another member can be that of their sites.", "r²SCAN+rVV10": 1.8, "HSE06-D3(BJ)": 1.86, "rev-vdW-DF2": 1.7, "RPBE": 1.57}, {"member": "In", "note": "Its own record lists a doubt. Its step draws two distant sites together, and its energies may be far lower at a closer pair. Its first exchange was kept to paired silanols, and so may be at another site than that exchange's own record has. It lies at whichever site of one amorphous patch its own search chose, so a difference from another member can be that of their sites.", "r²SCAN+rVV10": 1.61, "HSE06-D3(BJ)": 1.7, "rev-vdW-DF2": 1.57, "RPBE": 1.44}], "agreement": {"margin": 0.03, "all methods but RPBE": {"on_each_member's_sign": {"agree": 3, "disagree": 0}, "on_each_pair's_order": {"agree": 3, "disagree": 0}}, "all methods": {"on_each_member's_sign": {"agree": 3, "disagree": 0}, "on_each_pair's_order": {"agree": 3, "disagree": 0}}, "HSE06-D3(BJ) against r²SCAN+rVV10": {"on_each_member's_sign": {"agree": 3, "disagree": 0}, "on_each_pair's_order": {"agree": 3, "disagree": 0}, "mean_difference": 0.0733, "mean_absolute_difference_as_percent_of_the_mean_size": 5.3, "mean_absolute_difference_in_changes_between_members_as_percent_of_their_mean_size": 2.8}, "rev-vdW-DF2 against r²SCAN+rVV10": {"on_each_member's_sign": {"agree": 3, "disagree": 0}, "on_each_pair's_order": {"agree": 3, "disagree": 0}, "mean_difference": -0.0433, "mean_absolute_difference_as_percent_of_the_mean_size": 3.6, "mean_absolute_difference_in_changes_between_members_as_percent_of_their_mean_size": 10.2}, "RPBE against r²SCAN+rVV10": {"on_each_member's_sign": {"agree": 3, "disagree": 0}, "on_each_pair's_order": {"agree": 3, "disagree": 0}, "mean_difference": -0.157, "mean_absolute_difference_as_percent_of_the_mean_size": 11.4, "mean_absolute_difference_in_changes_between_members_as_percent_of_their_mean_size": 14.8}}}]}